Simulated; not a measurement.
{"formula": "Mg4RuIrGe2", "space_group": "P-6m2", "property": "Bader charges", "method": {"name": "r²SCAN, with Bader's analysis of the density", "program": "our DFT code", "known_error": "In our tests on over 100 crystals, our DFT code's and VASP's mean charges of an element differed by 0.01 e in the median, and by about 0.3 e at most, in perchlorates, where our DFT code's match a calculation with all the electrons."}, "notes": ["Sites are numbered by element in the order of the structure's list, and are given only where an element's atoms differ by 0.05 e or more.", "A Bader charge is not an oxidation state: in a salt it's usually smaller, and in an alloy it also counts how the atoms share the space.", "Our own script averages the atoms' charges, and gives any maximum of the density on a bond between two like atoms of a non-metal or metalloid to those atoms.", "Electrons between the atoms, as in an electride, count as an atom's unless the density has a maximum there.", "The values leave out spin–orbit coupling."], "values": {"mean_charges_e": {"Mg": 1.53, "Ru": -2.49, "Ir": -2.79, "Ge": -0.43}, "charges_of_unlike_sites_e": {"Ge1": -0.64, "Ge2": -0.23}, "mean_basin_volumes_Å3": {"Mg": 6.5, "Ru": 34.2, "Ir": 35.5, "Ge": 21.7}}, "structure": {"cell": {"a": 4.255, "c": 8.87}, "sites": [["Mg", "2g", 0, 0, 0.3325], ["Mg", "2h", "1/3", "2/3", 0.1685], ["Ru", "1a", 0, 0, 0], ["Ir", "1d", "1/3", "2/3", 0.5], ["Ge", "1e", "2/3", "1/3", 0], ["Ge", "1f", "2/3", "1/3", 0.5]], "relaxed_in": "r²SCAN", "starting_structure": "a calculated one from the Open Quantum Materials Database"}, "ground_state": {"method": "r²SCAN", "program": "our DFT code", "energy_above_hull_meV_per_atom": 27, "magnetic_order": "none"}, "run_times": {"this_property": ["Our DFT code, r²SCAN single point with Bader charges (8 atoms, 864 k-points): 27 s on 4 vCPUs (AMD EPYC)."]}}